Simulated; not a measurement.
{"formula": "NaBiGe2Cl8", "space_group": "P-1", "property": "band gap", "method": {"name": "HSE06, without phonons or spin–orbit coupling, but for the values that name the coupling", "program": "dft", "known_error": "In our tests on 56 compounds of Tl, Pb or Bi, HSE06 without spin–orbit coupling missed the measured gap by 0.5 eV on average, and was usually too wide."}, "notes": ["HSE06's band edges were sought on its k-mesh, at points where the ground state's bands lie at or near their edges, and where its own levels pointed to a narrower gap. So a place that symmetry doesn't fix is usually taken from those bands, and is only rough.", "The change that spin–orbit coupling makes to the gap is from HSE06 made self-consistent with it.", "In our tests on 16 gaps under 4 eV, HSE06 with the coupling was 0.2 eV narrower than measured on average, and it can be 1 eV narrower in an ionic crystal.", "Coordinates of k are in the reciprocal axes of the conventional cell."], "values": {"band_gap_eV": 3.4, "gap_type": "indirect", "valence_top_at": "zone-boundary point k = (0, 0, 0.5)", "conduction_bottom_at": "zone-boundary point k = (0, 0.5, 0)", "least_direct_gap_eV": 3.7, "least_direct_gap_at": "near k = (0.02, 0.14, 0.44)", "band_gap_with_spin_orbit_eV": 2.58, "least_direct_gap_with_spin_orbit_eV": 2.84}, "structure": {"cell": {"a": 6.021, "b": 6.591, "c": 8.251, "alpha": 89.21, "beta": 89.78, "gamma": 88.55}, "sites": [["Na", "1a", 0, 0, 0], ["Bi", "1b", 0, 0, 0.5], ["Ge", "2i", 0.4821, 0.4691, 0.2404], ["Cl", "2i", 0.2215, 0.8147, 0.2551], ["Cl", "2i", 0.2742, 0.8729, 0.7453], ["Cl", "2i", 0.2488, 0.3395, 0.4639], ["Cl", "2i", 0.2634, 0.3446, 0.0369]], "relaxed_in": "r²SCAN+rVV10", "starting_structure": "a calculated one from the Alexandria database"}, "ground_state": {"method": "r²SCAN+rVV10", "program": "dft", "energy_above_hull_meV_per_atom": 35, "band_gap_eV": 2.91, "band_gap_with_spin_orbit_eV": 2.12, "magnetic_order": "none"}, "run_times": {"this_property": ["HSE06 single point with band energies, 2 runs (12 atoms): 17 s (12 k-points, bands at 2 k-points) and 54 s (36 k-points, bands at 5 k-points) on 16 vCPUs (Intel Xeon).", "HSE06+SOC single point with band energies (12 atoms, 12 k-points, bands at 2 k-points): 87 s on 16 vCPUs (Intel Xeon).", "Together these used 42 vCPU-minutes."]}}